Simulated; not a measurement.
{"material": "amorphous SiO₂/largely crystalline HfO₂ with an oxide layer of 75% Yb and 25% Ba", "family": "dipole layers between amorphous silica and largely crystalline hafnia", "design": {"dopant": "Ba", "codopant": "Yb", "share": 75}, "added_cations_1e14_per_cm2": {"Ba": 1.81, "Yb": 5.44}, "method": "Learned potentials made this structure. NEP89 quenched the two films, and PET-MAD relaxed them, and then, with every mass set to 25 u, melted the middle of the stack at 5000 K, held it at 3200 K for 4.5 ps, cooled it to 1400 K in 9 ps and then to 100 K, and relaxed it. r²SCAN in VASP at 420 eV (PAW, Γ point, dipole correction) then relaxed it for up to 12 steps, towards 0.12 eV/Å. Atoms tagged 0 stayed where the potentials put them, and those tagged 2 moved as one body. A threshold shift is the vacuum step of a blank, which is the same stack with a layer of HfO₂, less this stack's. The learned potential is poor for open 4f shells, so it melted Lu in place of Yb, and only the DFT relaxation tells the two apart. There Yb is trivalent, with its 4f electrons held in the core, so their levels are left out of the gap. Our DFT code has no PAW file of Eu, Gd or Yb with 4f in the core, so VASP calculated these cells. The undoped ones are our DFT code's.", "check_against_measurements": "This method missed its check: for six elements, differences between mean shifts were 0.32 V off, where 0.25 was allowed and predicting no change gives 0.44. That supports a large change's direction, and not its size. The other quantities are unchecked. No measured shift was compared for Ba. No measured shift was compared for Yb.", "limits": "There is no silicon channel, gate metal or fixed charge, and the layer was put at the interface by hand. The potentials have no explicit long-range electrostatics. PET-MAD's energies favour large dipoles more than r²SCAN's do, so it probably exaggerates differences between layers. The slab's free faces can set its gap. The melt's height is fixed by an assumed volume for each oxide, which the added thickness mostly repeats.", "note": "This is one small glass. Its step scatters from glass to glass by 0.6 to 1.2 V, depending on the layer, so only the mean of many is a prediction. A state's shares are of its weight inside VASP's PAW spheres, and another division would give other shares.", "zero_of_the_shifts": "The blank only adds HfO₂ to HfO₂, which should shift nothing, yet its vacuum step lies 0.26 ± 0.05 V from that of the stack with no layer, for an unknown cause. So the zero of these shifts is unsure by about that much, and those from the blank were mostly more negative than the measured ones.", "threshold_shift_of_all_cells_V": {"mean": -0.688, "standard_error": 0.084, "cells": 128, "mean_from_the_stack_with_no_layer": -0.423}, "r2SCAN": {"vacuum_step_hafnia_less_silica_eV": -0.696, "slab_gap_eV": 4.12, "highest_filled_state_shares": {"O": 0.87, "Si": 0.0, "Hf": 0.01, "Yb": 0.11, "Ba": 0.01}, "lowest_empty_state_shares": {"O": 0.14, "Si": 0.0, "Hf": 0.86, "Yb": 0.0, "Ba": 0.0}, "threshold_shift_V": -1.095, "largest_force_left_eV_per_angstrom": 0.298, "dopants": {"Ba": {"effective_coordination_number": 5.32, "oxygen_bond_angstrom": 2.689, "share_of_its_oxygens_on_Si": 0.6, "share_of_its_oxygens_on_Hf": 0.3}, "Yb": {"effective_coordination_number": 4.79, "oxygen_bond_angstrom": 2.169, "share_of_its_oxygens_on_Si": 0.41, "share_of_its_oxygens_on_Hf": 0.55}}, "Si_O_Si_bridges": 43, "oxygens_on_one_Si": 10, "O_O_bonds": 0}, "structure_from_the_learned_potentials": {"cell_angstrom": [10.5, 10.5, 29.0], "elements": "O O Si O Si O Si O O O O Si O Si O O Si O O O O O O Si O O O O Si O O O Si Si Si O O Si O O Si O Si O O Si Si O O Si O Si Si O Si Si O O O O O O O O O O O Si O O Si Si Hf O O Hf O Hf Hf O O O O O O Hf O Hf O O O O O Hf Hf O Hf Hf O O Hf Hf O O Hf Hf Hf O O Hf O Hf O O O O O O Hf Hf O O O Hf O Hf O O O O O O O O O O O O Hf O O O Hf Hf Yb O O O O Ba O Yb Yb O Ba O O O Yb Yb O Yb O", "tags": "1110001100010010101011111100111101111010010011000101000010111001101101012222221122122222112122221221112112112121112222121212112111211111211211211111111111111111111", "positions_angstrom": [[7.444, 3.375, 10.61], [5.689, 5.222, 10.098], [1.48, 5.818, 10.437], [10.055, 2.446, 8.893], [4.059, 4.326, 5.943], [10.076, 6.903, 7.735], [2.692, 3.549, 15.569], [8.911, 2.157, 12.279], [9.13, 8.247, 5.856], [6.52, 6.773, 7.698], [8.006, 0.011, 5.788], [5.555, 6.672, 10.898], [5.602, 4.932, 5.877], [1.937, 6.441, 5.635], [1.328, 7.247, 9.683], [5.473, 0.71, 6.526], [10.185, 5.854, 12.596], [7.048, 4.171, 7.93], [9.61, 7.076, 11.68], [9.766, 10.467, 7.641], [8.888, 0.505, 10.189], [5.518, 7.848, 9.776], [4.758, 9.815, 12.623], [3.628, 1.252, 9.36], [4.126, 2.842, 9.571], [1.285, 5.848, 12.061], [3.003, 5.303, 5.097], [2.064, 6.485, 7.261], [8.368, 0.677, 11.751], [8.259, 5.635, 9.778], [1.804, 3.247, 8.66], [1.122, 3.143, 15.293], [3.913, 1.186, 6.37], [8.318, 6.932, 10.756], [7.102, 4.528, 9.549], [4.435, 6.679, 12.024], [2.927, 5.165, 10.021], [9.46, 9.825, 6.151], [6.984, 6.878, 11.697], [7.665, 1.368, 7.983], [1.809, 9.397, 5.893], [8.133, 8.109, 9.665], [6.841, 5.403, 6.875], [6.835, 9.361, 7.902], [9.003, 10.316, 12.934], [0.658, 3.202, 9.771], [6.793, 7.977, 8.757], [0.389, 10.054, 5.367], [3.007, 0.001, 5.66], [5.118, 0.464, 11.586], [3.948, 2.685, 5.651], [3.194, 4.001, 8.888], [1.074, 7.456, 8.096], [0.328, 6.162, 5.33], [9.141, 1.09, 8.657], [9.542, 6.713, 6.208], [3.87, 1.594, 11.985], [3.537, 4.511, 7.424], [4.855, 0.356, 9.954], [6.758, 3.623, 13.185], [0.304, 4.776, 9.996], [3.166, 1.264, 7.815], [1.465, 8.93, 7.456], [1.282, 2.706, 11.232], [3.154, 3.85, 17.124], [2.218, 7.992, 5.131], [1.583, 0.796, 13.05], [7.985, 3.494, 12.194], [8.254, 5.712, 6.095], [2.322, 0.707, 10.204], [6.946, 0.243, 7.032], [2.192, 1.38, 11.699], [9.806, 8.796, 23.465], [2.802, 2.299, 21.897], [8.051, 4.703, 23.892], [8.055, 0.889, 22.377], [9.801, 2.301, 21.894], [4.553, 0.889, 22.38], [2.944, 7.685, 19.753], [8.106, 1.131, 20.212], [2.803, 7.547, 21.88], [1.054, 9.941, 23.897], [8.394, 9.203, 16.734], [8.057, 9.945, 23.898], [9.805, 5.02, 22.078], [6.305, 8.798, 23.469], [6.303, 10.274, 22.088], [1.056, 6.134, 22.36], [6.072, 7.614, 15.07], [10.285, 9.289, 18.846], [4.551, 9.944, 23.903], [6.408, 1.019, 18.216], [9.809, 7.547, 21.877], [2.805, 3.552, 23.478], [6.304, 3.556, 23.473], [8.052, 2.259, 23.849], [2.831, 2.41, 19.785], [9.803, 3.553, 23.476], [9.806, 10.274, 22.082], [8.088, 3.622, 19.956], [4.521, 10.322, 18.312], [8.018, 5.078, 18.474], [4.556, 2.257, 23.854], [8.138, 5.732, 16.455], [6.212, 7.744, 19.76], [1.054, 0.888, 22.376], [9.806, 2.489, 19.663], [9.753, 3.942, 18.0], [1.054, 7.498, 23.836], [8.126, 10.274, 18.413], [1.055, 4.697, 23.894], [0.951, 5.364, 18.449], [2.828, 1.233, 18.184], [3.056, 4.967, 14.723], [6.304, 5.02, 22.072], [8.057, 7.505, 23.831], [6.3, 2.3, 21.893], [2.806, 5.017, 22.08], [1.07, 0.124, 18.025], [8.055, 6.138, 22.358], [4.571, 8.923, 19.934], [4.556, 4.701, 23.894], [7.937, 8.909, 19.901], [2.804, 8.796, 23.468], [2.547, 9.199, 18.438], [7.202, 7.6, 16.573], [1.05, 2.254, 23.85], [4.586, 6.391, 20.208], [6.335, 6.436, 18.157], [4.582, 1.098, 20.173], [6.306, 7.55, 21.879], [8.874, 2.479, 15.206], [1.027, 1.152, 20.15], [0.894, 5.666, 16.53], [9.698, 1.184, 18.115], [10.352, 6.043, 14.162], [4.558, 7.504, 23.831], [2.799, 6.313, 18.318], [6.336, 2.456, 19.7], [2.804, 10.272, 22.084], [9.7, 6.434, 18.441], [6.425, 3.765, 18.024], [4.555, 6.136, 22.359], [9.639, 7.755, 19.865], [1.773, 6.589, 14.934], [6.192, 8.935, 18.013], [4.447, 10.461, 16.34], [1.051, 6.724, 20.193], [1.223, 3.707, 19.646], [4.328, 4.08, 12.615], [9.154, 4.636, 12.373], [4.672, 8.055, 13.659], [2.898, 0.189, 14.944], [1.027, 0.199, 15.989], [6.332, 2.183, 15.684], [7.942, 6.363, 20.231], [6.697, 0.801, 11.754], [2.843, 8.404, 14.573], [9.784, 4.332, 15.74], [4.561, 5.015, 18.28], [3.634, 2.377, 14.889], [10.166, 1.133, 14.333], [4.49, 3.584, 19.792]]}, "structure_after_r2SCAN": {"cell_angstrom": [10.5, 10.5, 29.0], "elements": "O O Si O Si O Si O O O O Si O Si O O Si O O O O O O Si O O O O Si O O O Si Si Si O O Si O O Si O Si O O Si Si O O Si O Si Si O Si Si O O O O O O O O O O O Si O O Si Si Hf O O Hf O Hf Hf O O O O O O Hf O Hf O O O O O Hf Hf O Hf Hf O O Hf Hf O O Hf Hf Hf O O Hf O Hf O O O O O O Hf Hf O O O Hf O Hf O O O O O O O O O O O O Hf O O O Hf Hf Yb O O O O Ba O Yb Yb O Ba O O O Yb Yb O Yb O", "tags": "1110001100010010101011111100111101111010010011000101000010111001101101012222221122122222112122221221112112112121112222121212112111211111211211211111111111111111111", "positions_angstrom": [[7.476, 3.333, 10.548], [5.693, 5.208, 10.1], [1.503, 5.815, 10.424], [10.055, 2.446, 8.893], [4.059, 4.326, 5.943], [10.076, 6.903, 7.735], [2.549, 3.232, 15.44], [8.968, 2.068, 12.141], [9.13, 8.247, 5.856], [6.52, 6.773, 7.698], [8.006, 0.011, 5.788], [5.534, 6.671, 10.874], [5.602, 4.932, 5.877], [1.937, 6.441, 5.635], [1.34, 7.25, 9.68], [5.473, 0.71, 6.526], [10.182, 5.834, 12.546], [7.048, 4.171, 7.93], [9.61, 7.046, 11.633], [9.766, 10.467, 7.641], [8.883, 0.424, 10.13], [5.505, 7.85, 9.758], [4.672, 9.918, 12.651], [3.657, 1.256, 9.342], [4.163, 2.842, 9.533], [1.295, 5.817, 12.048], [3.003, 5.303, 5.097], [2.064, 6.485, 7.261], [8.373, 0.596, 11.68], [8.256, 5.625, 9.772], [1.818, 3.242, 8.653], [1.059, 2.78, 14.919], [3.913, 1.186, 6.37], [8.306, 6.927, 10.736], [7.102, 4.517, 9.54], [4.394, 6.708, 11.976], [2.946, 5.163, 10.01], [9.46, 9.825, 6.151], [6.968, 6.876, 11.671], [7.665, 1.368, 7.983], [1.809, 9.397, 5.893], [8.134, 8.109, 9.654], [6.841, 5.403, 6.875], [6.835, 9.361, 7.902], [8.973, 10.17, 12.82], [0.664, 3.206, 9.758], [6.793, 7.977, 8.757], [0.389, 10.054, 5.367], [3.007, 0.001, 5.66], [5.11, 0.501, 11.562], [3.948, 2.685, 5.651], [3.208, 3.995, 8.885], [1.074, 7.456, 8.096], [0.328, 6.162, 5.33], [9.141, 1.09, 8.657], [9.542, 6.713, 6.208], [3.878, 1.664, 11.912], [3.537, 4.511, 7.424], [4.882, 0.357, 9.931], [6.82, 3.494, 13.119], [0.321, 4.784, 9.968], [3.166, 1.264, 7.815], [1.465, 8.93, 7.456], [1.296, 2.691, 11.206], [2.714, 3.441, 17.114], [2.218, 7.992, 5.131], [1.612, 0.63, 12.898], [8.043, 3.401, 12.118], [8.254, 5.712, 6.095], [2.349, 0.69, 10.155], [6.946, 0.243, 7.032], [2.211, 1.368, 11.633], [9.796, 8.422, 22.931], [2.792, 1.925, 21.362], [8.041, 4.329, 23.358], [8.044, 0.515, 21.843], [9.79, 1.927, 21.36], [4.543, 0.515, 21.846], [2.934, 7.309, 19.242], [8.076, 0.732, 19.714], [2.792, 7.173, 21.346], [1.044, 9.567, 23.363], [8.422, 8.823, 16.264], [8.047, 9.571, 23.364], [9.794, 4.646, 21.543], [6.294, 8.424, 22.935], [6.292, 9.9, 21.554], [1.046, 5.761, 21.826], [6.081, 7.072, 14.717], [10.302, 8.856, 18.366], [4.54, 9.571, 23.369], [6.398, 0.608, 17.743], [9.799, 7.173, 21.343], [2.794, 3.178, 22.944], [6.293, 3.182, 22.939], [8.042, 1.885, 23.315], [2.819, 2.057, 19.204], [9.792, 3.18, 22.942], [9.795, 9.9, 21.548], [8.044, 3.214, 19.486], [4.551, 9.911, 17.836], [8.008, 4.666, 18.043], [4.545, 1.883, 23.319], [8.118, 5.324, 16.048], [6.226, 7.363, 19.267], [1.044, 0.514, 21.842], [9.768, 2.107, 19.181], [9.739, 3.522, 17.582], [1.044, 7.125, 23.302], [8.131, 9.879, 17.943], [1.044, 4.323, 23.36], [1.001, 4.871, 18.046], [2.899, 0.798, 17.645], [3.051, 4.677, 14.742], [6.294, 4.647, 21.538], [8.047, 7.131, 23.297], [6.289, 1.926, 21.359], [2.796, 4.644, 21.546], [1.068, -0.275, 17.68], [8.044, 5.764, 21.824], [4.579, 8.53, 19.418], [4.545, 4.328, 23.36], [7.958, 8.487, 19.394], [2.794, 8.422, 22.934], [2.552, 8.81, 17.967], [7.262, 7.189, 16.159], [1.04, 1.88, 23.316], [4.567, 6.001, 19.68], [6.34, 6.036, 17.701], [4.564, 0.72, 19.651], [6.296, 7.176, 21.345], [8.823, 2.169, 14.982], [1.06, 0.731, 19.601], [0.851, 5.179, 16.166], [9.684, 0.768, 17.677], [10.314, 6.069, 14.096], [4.547, 7.13, 23.297], [2.803, 5.998, 17.765], [6.301, 2.056, 19.203], [2.794, 9.898, 21.55], [9.71, 5.969, 17.985], [6.377, 3.377, 17.56], [4.544, 5.762, 21.825], [9.646, 7.323, 19.344], [1.809, 6.399, 14.826], [6.231, 8.531, 17.542], [4.594, 9.954, 15.83], [1.074, 6.302, 19.686], [1.129, 3.271, 19.324], [4.433, 4.106, 12.657], [9.199, 4.553, 12.37], [4.712, 8.09, 13.61], [2.896, -0.012, 14.711], [1.012, -0.126, 15.682], [6.383, 1.705, 15.266], [7.929, 5.967, 19.732], [6.705, 0.761, 11.739], [2.816, 8.218, 14.389], [9.719, 4.045, 15.34], [4.556, 4.676, 17.85], [3.627, 2.121, 14.889], [10.22, 0.878, 14.211], [4.47, 3.202, 19.313]]}, "run_times": ["melt and quench of 2 cells with the learned potential PET-MAD, 64 runs (163 atoms): 3,443 to 9,035 s each on 4 vCPUs (AMD EPYC, Intel Xeon).", "r²SCAN relaxation in VASP, 128 runs (163 atoms): 1,469 to 5,126 s each on 16 vCPUs (AMD EPYC, Intel Xeon).", "HSE06 single point in VASP, 4 runs (163 atoms): 1,320 to 2,649 s each on 16 vCPUs (AMD EPYC, Intel Xeon)."]}